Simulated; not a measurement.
{"formula": "MoPt6Zn", "space_group": "P4/mmm", "property": "altermagnetism and spin splitting", "method": {"name": "r²SCAN", "program": "dft", "known_error": "Its classing of a given order agreed with a second analysis for all 137 antiferromagnets in our tests, so it is as sure as the calculated order and structure."}, "notes": ["The values leave out spin–orbit coupling.", "The remaining notes are on the crystal's structure and ground state.", "r²SCAN can give a metal moments that are too large, or that the real one lacks, and can choose the wrong order."], "values": {"is_altermagnet": false, "largest_spin_moment_within_a_sphere_μB": 0.59}, "structure": {"cell": {"a": 3.925, "c": 7.797}, "sites": [["Mo", "1a", 0, 0, 0], ["Pt", "1c", 0.5, 0.5, 0], ["Pt", "1d", 0.5, 0.5, 0.5], ["Pt", "4i", 0, 0.5, 0.2463], ["Zn", "1b", 0, 0, 0.5]], "relaxed_in": "r²SCAN", "starting_structure": "a calculated one, made by putting other elements into a structure from the Materials Project or the Crystallography Open Database and relaxing it with the learned potential PET-OMat"}, "ground_state": {"method": "r²SCAN", "program": "dft", "energy_above_hull_meV_per_atom": 0, "magnetic_order": "antiferromagnetic"}, "notes_on_the_results": {"notes": ["In the calculated order, spins are parallel out to 5.55 Å, and opposed in all of the Mo–Mo pairs at 7.80 Å and in none at 7.85 Å. The real crystal's pattern can be another.", "It isn't an altermagnet, since a translation takes one spin's atoms to the other's, which makes the two spins' bands the same at every k-point. None of the orders that were searched is one."]}}